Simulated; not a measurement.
{"material": "Ni(001) on Sn-ended CaSnO₃(010) (orthorhombic perovskite structure)", "family": "metal films on oxides and halides", "design": {"metal": "Ni(001)", "substrate": "CaSnO3(010):Sn"}, "interface": "Ni(001) on Sn-ended CaSnO₃(010) (orthorhombic perovskite structure)", "metal_structure": "fcc", "model": "A clean film on a clean face, at 0 K. It is strained to a common cell with at least six of its atoms to a layer, and never to a smaller one or a multiple of that, even where the two lattices match, so it usually meets the face at many different sites. The work of adhesion is the work to part them, or twice the metal's surface energy if that is less. The contact angle follows from it by the Young–Dupré equation.", "method": "r²SCAN+rVV10 with PAW at 450 eV, in the DFT code. The learned potential PET-MAD searched for the face's reconstruction and the film's placing, and DFT relaxed the lowest that it found, with the ceramic's lower half held and the film's outer layers rigid. There is no dipole correction. Each material's crystal and surface energy, and an insulator's band edges, were calculated once beforehand, and aren't among this design's timed runs.", "check_against_measurements": {"summary": "The work of adhesion was compared with published wetting, mostly read at second hand (Harding 1970, Ogino 1973, Li 1992, Gladkikh 2015, and others). Nearly all is of liquid drops, whose works were divided by 0.78, the median ratio of the liquids' measured tensions to the calculated surface energies. On 46 pairs, changes were 0.73 J/m² off, against 0.84 for predicting none, but changes of substrate alone were no better than predicting none, and Fe, Co and Ni on silica came out about 1 J/m² too low. So the least change is supported only for a change of metal. A single contact angle, fitted to all pairs, does better, at 0.60. Pairs that reacted in the laboratory were left out, though some are allowed here, such as Ti on MgO. The angle was not scored, and the height and the barrier are unchecked. Three pairs that were found later, on Y₂O₃ and BaTiO₃, were missed by 0.4 to 0.6 J/m², and leave those figures nearly as they are. Only 16 of the listed crystals were compared, so the rest are unchecked, as are films of Sb, Bi and compounds.", "properties": {"work of adhesion": {"bar": "missed, with an error in a change of 0.73 J/m² where at most 0.45 was allowed, and 73% of signs right where 80% were needed", "least_change_taken_as_resolved": "0.8 J/m²"}}, "failed": {"a work of adhesion's change between two substrates": "an error in a change of 0.68 J/m², against a bar of 0.45 and 0.60 for predicting no change"}}, "warnings": ["This face's ending names its highest atoms, or an ionic crystal's highest cation, which needn't make up its whole outer plane.", "The pair was screened for reactions by a potential with no spin, which can miss this metal's."], "work_of_adhesion_J_per_m2": 2.36, "work_to_part_J_per_m2": 2.36, "work_to_part_before_sides_relax_J_per_m2": 3.03, "work_to_part_by_PET_MAD_J_per_m2": 1.93, "given_back_as_sides_relax_J_per_m2": {"film": 0.1, "ceramic": 0.56}, "contact_angle_degrees": 101, "metal_surface_energy_J_per_m2": 2.91, "ceramic_surface_energy_mean_of_both_faces_J_per_m2": 1.57, "first_layer_above_highest_ceramic_atom_angstrom": 1.61, "first_layer_to_nearest_ceramic_atom": {"Ni–Ca": {"least_angstrom": 4.18, "mean_angstrom": 4.61, "film_atoms": 21, "film_atoms_near_the_least": 8, "near_means_within_angstrom": 0.35}, "Ni–O": {"least_angstrom": 1.9, "mean_angstrom": 2.45, "film_atoms": 21, "film_atoms_near_the_least": 11, "near_means_within_angstrom": 0.35}, "Ni–Sn": {"least_angstrom": 2.51, "mean_angstrom": 2.82, "film_atoms": 21, "film_atoms_near_the_least": 13, "near_means_within_angstrom": 0.35}}, "in_the_top_angstrom_of_a_cell_of_the_bare_face": "4 O and 2 Sn", "area_angstrom2": 124.7, "film_principal_strains": [0.0439, -0.0533], "angle_as_laid_between_film_shortest_in_plane_bond_and_face_shortest_repeat_degrees": 27.3, "k_mesh": [5, 1, 1], "electron_barrier_with_HSE06_edges_eV": 1.43, "ceramic_HSE06_gap_on_its_mesh_eV": 4.28, "barrier_range_over_the_middle_atoms_eV": 0.29, "barrier_definition": "The bulk's HSE06 conduction edge, lined up on the electrostatic potential at the slab's middle atoms, less the slab's r²SCAN+rVV10 Fermi level. The range is the span of those atoms' line-ups. That span is between single sites of a thin, relaxed slab, and isn't the mean's error. In 173 test designs the innermost atoms alone moved the mean by at most about 0.25 eV.", "bulk_HSE06_and_r2SCAN_edges_seconds_on_16_CPUs": 194, "crystals": ["CaSnO₃ is indexed in Pnma, with a = 5.670 Å, b = 7.870 Å, c = 5.498 Å, as DFT relaxed it. It started from the Crystallography Open Database's entry 9015404, which PET-MAD relaxed first."], "structure_relaxed_by_PET_MAD": {"cell_angstrom": [[5.498, 0.0, 0.0], [0.0, 22.681, 0.0], [0.0, 0.0, 32.312]], "elements": ["Ca", "Ca", "Ca", "Ca", "Ca", "Ca", "Ca", "Ca", "O", "O", "O", "O", "O", "O", "O", "O", "O", "O", "O", "O", "O", "O", "O", "O", "Sn", "Sn", "Sn", "Sn", "Sn", "Sn", "Sn", "Sn", "O", "O", "O", "O", "O", "O", "O", "O", "Ca", "Ca", "Ca", "Ca", "Ca", "Ca", "Ca", "Ca", "O", "O", "O", "O", "O", "O", "O", "O", "O", "O", "O", "O", "O", "O", "O", "O", "Sn", "Sn", "Sn", "Sn", "Sn", "Sn", "Sn", "Sn", "O", "O", "O", "O", "O", "O", "O", "O", "Ca", "Ca", "Ca", "Ca", "Ca", "Ca", "Ca", "Ca", "O", "O", "O", "O", "O", "O", "O", "O", "O", "O", "O", "O", "O", "O", "O", "O", "Sn", "Sn", "Sn", "Sn", "Sn", "Sn", "Sn", "Sn", "O", "O", "O", "O", "O", "O", "O", "O", "Ca", "Ca", "Ca", "Ca", "Ca", "Ca", "Ca", "Ca", "O", "O", "O", "O", "O", "O", "O", "O", "O", "O", "O", "O", "O", "O", "O", "O", "Sn", "Sn", "Sn", "Sn", "Sn", "Sn", "Sn", "Sn", "O", "O", "O", "O", "O", "O", "O", "O", "Ni", "Ni", "Ni", "Ni", "Ni", "Ni", "Ni", "Ni", "Ni", "Ni", "Ni", "Ni", "Ni", "Ni", "Ni", "Ni", "Ni", "Ni", "Ni", "Ni", "Ni", "Ni", "Ni", "Ni", "Ni", "Ni", "Ni", "Ni", "Ni", "Ni", "Ni", "Ni", "Ni", "Ni", "Ni", "Ni", "Ni", "Ni", "Ni", "Ni", "Ni", "Ni", "Ni", "Ni", "Ni", "Ni", "Ni", "Ni", "Ni", "Ni", "Ni", "Ni", "Ni", "Ni", "Ni", "Ni", "Ni", "Ni", "Ni", "Ni", "Ni", "Ni", "Ni", "Ni", "Ni", "Ni", "Ni", "Ni", "Ni", "Ni", "Ni", "Ni", "Ni", "Ni", "Ni", "Ni", "Ni", "Ni", "Ni", "Ni", "Ni", "Ni", "Ni", "Ni"], "positions_angstrom": [[2.871, 0.36, 5.681], [2.871, 6.03, 5.681], [2.871, 11.7, 5.681], [2.871, 17.37, 5.681], [5.37, 3.195, 5.681], [5.37, 8.865, 5.681], [5.37, 14.535, 5.681], [5.37, 20.206, 5.681], [3.223, 2.606, 5.5], [3.223, 8.276, 5.5], [3.223, 13.946, 5.5], [3.223, 19.616, 5.5], [5.018, 5.441, 5.5], [5.018, 11.111, 5.5], [5.018, 16.782, 5.5], [5.018, 22.452, 5.5], [1.713, 4.588, 7.066], [1.713, 10.258, 7.066], [1.713, 15.929, 7.066], [1.713, 21.599, 7.066], [1.03, 1.754, 7.066], [1.03, 7.424, 7.066], [1.03, 13.094, 7.066], [1.03, 18.764, 7.066], [2.73, 2.85, 7.451], [2.73, 8.521, 7.451], [2.73, 14.191, 7.451], [2.73, 19.861, 7.451], [0.014, 0.015, 7.451], [0.014, 5.686, 7.451], [0.014, 11.356, 7.451], [0.014, 17.026, 7.451], [3.796, 1.109, 7.883], [3.796, 6.779, 7.883], [3.796, 12.45, 7.883], [3.796, 18.12, 7.883], [4.446, 3.944, 7.883], [4.446, 9.614, 7.883], [4.446, 15.285, 7.883], [4.446, 20.955, 7.883], [2.822, 5.36, 9.44], [2.822, 11.03, 9.44], [2.822, 16.701, 9.44], [2.822, 22.371, 9.44], [5.422, 2.525, 9.439], [5.422, 8.195, 9.439], [5.422, 13.866, 9.439], [5.422, 19.536, 9.439], [2.181, 3.057, 9.436], [2.181, 8.728, 9.436], [2.181, 14.398, 9.436], [2.181, 20.068, 9.436], [0.565, 0.222, 9.436], [0.565, 5.892, 9.436], [0.565, 11.563, 9.436], [0.565, 17.233, 9.436], [4.416, 3.97, 10.986], [4.416, 9.64, 10.986], [4.416, 15.31, 10.986], [4.416, 20.981, 10.986], [3.829, 1.135, 10.986], [3.829, 6.805, 10.986], [3.829, 12.475, 10.986], [3.829, 18.146, 10.986], [0.001, 22.681, 11.4], [0.001, 5.67, 11.4], [0.001, 11.34, 11.4], [0.001, 17.01, 11.4], [2.747, 2.834, 11.4], [2.747, 8.505, 11.4], [2.747, 14.175, 11.4], [2.747, 19.845, 11.4], [1.084, 1.697, 11.836], [1.084, 7.367, 11.836], [1.084, 13.038, 11.836], [1.084, 18.708, 11.836], [1.665, 4.532, 11.836], [1.665, 10.203, 11.836], [1.665, 15.873, 11.836], [1.665, 21.543, 11.836], [2.684, 0.293, 13.379], [2.691, 5.963, 13.376], [2.687, 11.645, 13.364], [2.672, 17.321, 13.373], [0.064, 3.127, 13.378], [0.067, 8.802, 13.372], [0.064, 14.483, 13.37], [0.063, 20.146, 13.37], [3.292, 2.627, 13.398], [3.304, 8.286, 13.383], [3.305, 13.964, 13.372], [3.298, 19.659, 13.388], [4.958, 5.452, 13.396], [4.945, 11.118, 13.378], [4.931, 16.81, 13.376], [4.95, 22.483, 13.397], [1.694, 4.55, 14.996], [1.691, 10.224, 14.964], [1.662, 15.89, 14.937], [1.674, 21.573, 14.976], [1.052, 1.737, 15.017], [1.081, 7.386, 14.969], [1.075, 13.046, 14.946], [1.058, 18.73, 14.948], [2.75, 2.834, 15.386], [2.754, 8.507, 15.361], [2.739, 14.186, 15.339], [2.73, 19.848, 15.368], [5.493, -0.006, 15.384], [5.517, 5.675, 15.376], [5.504, 11.341, 15.349], [5.483, 17.016, 15.351], [3.821, 1.136, 15.779], [3.849, 6.814, 15.761], [3.84, 12.485, 15.723], [3.81, 18.15, 15.75], [4.414, 3.982, 15.781], [4.426, 9.639, 15.742], [4.407, 15.31, 15.73], [4.398, 20.992, 15.801], [2.86, 5.386, 17.279], [2.811, 11.059, 17.204], [2.777, 16.705, 17.269], [2.808, 22.363, 17.319], [5.454, 2.536, 17.267], [5.445, 8.233, 17.284], [5.416, 13.874, 17.252], [5.391, 19.515, 17.325], [2.18, 3.074, 17.457], [2.169, 8.758, 17.378], [2.144, 14.393, 17.328], [2.136, 20.05, 17.366], [0.586, 0.228, 17.399], [0.631, 5.897, 17.385], [0.577, 11.538, 17.37], [0.54, 17.209, 17.343], [4.447, 4.073, 18.72], [4.315, 9.77, 18.682], [4.342, 15.35, 18.681], [4.312, 21.02, 18.78], [3.935, 1.221, 18.701], [3.936, 6.908, 18.686], [3.834, 12.555, 18.657], [3.833, 18.179, 18.714], [-0.088, 22.609, 19.326], [-0.02, 5.709, 19.329], [-0.128, 11.38, 19.302], [-0.106, 16.948, 19.3], [2.934, 2.857, 19.351], [2.847, 8.498, 19.308], [2.775, 14.163, 19.271], [2.738, 19.77, 19.311], [1.05, 1.753, 20.051], [1.088, 7.471, 19.725], [0.991, 13.13, 19.672], [0.896, 18.778, 19.666], [1.856, 4.691, 19.961], [1.55, 10.226, 20.015], [1.734, 15.994, 19.661], [1.708, 21.62, 19.71], [6.121, 18.51, 21.504], [4.03, 17.364, 21.606], [7.475, 16.181, 21.504], [6.919, 21.575, 21.561], [4.764, 20.59, 21.627], [8.237, 19.48, 21.761], [5.507, 23.845, 21.556], [8.993, 22.684, 21.617], [6.271, 27.051, 21.552], [4.208, 25.963, 21.657], [7.654, 24.783, 21.585], [7.058, 30.238, 21.555], [4.952, 29.18, 21.694], [8.408, 28.087, 21.459], [5.81, 32.449, 21.517], [3.714, 31.326, 21.682], [6.561, 35.783, 21.54], [4.512, 34.612, 21.666], [7.974, 33.52, 21.542], [5.252, 37.915, 21.62], [8.731, 36.73, 21.715], [7.792, 17.819, 23.327], [5.706, 16.817, 23.3], [3.6, 15.733, 23.339], [8.583, 21.128, 23.373], [6.478, 20.035, 23.352], [4.416, 18.937, 23.35], [7.255, 23.237, 23.342], [5.181, 22.202, 23.317], [8.017, 26.492, 23.309], [5.937, 25.431, 23.341], [3.844, 24.33, 23.325], [8.781, 29.7, 23.32], [6.708, 28.646, 23.334], [4.61, 27.568, 23.353], [7.508, 31.888, 23.321], [5.409, 30.84, 23.34], [8.293, 35.108, 23.337], [6.215, 34.068, 23.309], [4.123, 32.979, 23.328], [6.993, 37.321, 23.333], [4.915, 36.234, 23.356], [6.076, 18.401, 25.079], [3.982, 17.321, 25.079], [7.385, 16.241, 25.079], [6.862, 21.641, 25.079], [4.768, 20.561, 25.079], [8.171, 19.481, 25.079], [5.553, 23.801, 25.079], [8.956, 22.721, 25.079], [6.338, 27.042, 25.079], [4.244, 25.961, 25.079], [7.647, 24.881, 25.079], [7.124, 30.282, 25.079], [5.029, 29.202, 25.079], [8.433, 28.122, 25.079], [5.815, 32.442, 25.079], [3.72, 31.362, 25.079], [6.6, 35.682, 25.079], [4.506, 34.602, 25.079], [7.909, 33.522, 25.079], [5.291, 37.842, 25.079], [8.694, 36.762, 25.079], [7.778, 17.861, 26.812], [5.684, 16.781, 26.812], [3.59, 15.701, 26.812], [8.564, 21.101, 26.812], [6.469, 20.021, 26.812], [4.375, 18.941, 26.812], [7.255, 23.261, 26.812], [5.16, 22.181, 26.812], [8.04, 26.501, 26.812], [5.946, 25.421, 26.812], [3.851, 24.341, 26.812], [8.825, 29.742, 26.812], [6.731, 28.662, 26.812], [4.637, 27.582, 26.812], [7.516, 31.902, 26.812], [5.422, 30.822, 26.812], [8.302, 35.142, 26.812], [6.208, 34.062, 26.812], [4.113, 32.982, 26.812], [6.993, 37.302, 26.812], [4.898, 36.222, 26.812]]}, "structure_relaxed_by_DFT": {"cell_angstrom": [[5.498, 0.0, 0.0], [0.0, 22.681, 0.0], [0.0, 0.0, 32.312]], "elements": ["Ca", "Ca", "Ca", "Ca", "Ca", "Ca", "Ca", "Ca", "O", "O", "O", "O", "O", "O", "O", "O", "O", "O", "O", "O", "O", "O", "O", "O", "Sn", "Sn", "Sn", "Sn", "Sn", "Sn", "Sn", "Sn", "O", "O", "O", "O", "O", "O", "O", "O", "Ca", "Ca", "Ca", "Ca", "Ca", "Ca", "Ca", "Ca", "O", "O", "O", "O", "O", "O", "O", "O", "O", "O", "O", "O", "O", "O", "O", "O", "Sn", "Sn", "Sn", "Sn", "Sn", "Sn", "Sn", "Sn", "O", "O", "O", "O", "O", "O", "O", "O", "Ca", "Ca", "Ca", "Ca", "Ca", "Ca", "Ca", "Ca", "O", "O", "O", "O", "O", "O", "O", "O", "O", "O", "O", "O", "O", "O", "O", "O", "Sn", "Sn", "Sn", "Sn", "Sn", "Sn", "Sn", "Sn", "O", "O", "O", "O", "O", "O", "O", "O", "Ca", "Ca", "Ca", "Ca", "Ca", "Ca", "Ca", "Ca", "O", "O", "O", "O", "O", "O", "O", "O", "O", "O", "O", "O", "O", "O", "O", "O", "Sn", "Sn", "Sn", "Sn", "Sn", "Sn", "Sn", "Sn", "O", "O", "O", "O", "O", "O", "O", "O", "Ni", "Ni", "Ni", "Ni", "Ni", "Ni", "Ni", "Ni", "Ni", "Ni", "Ni", "Ni", "Ni", "Ni", "Ni", "Ni", "Ni", "Ni", "Ni", "Ni", "Ni", "Ni", "Ni", "Ni", "Ni", "Ni", "Ni", "Ni", "Ni", "Ni", "Ni", "Ni", "Ni", "Ni", "Ni", "Ni", "Ni", "Ni", "Ni", "Ni", "Ni", "Ni", "Ni", "Ni", "Ni", "Ni", "Ni", "Ni", "Ni", "Ni", "Ni", "Ni", "Ni", "Ni", "Ni", "Ni", "Ni", "Ni", "Ni", "Ni", "Ni", "Ni", "Ni", "Ni", "Ni", "Ni", "Ni", "Ni", "Ni", "Ni", "Ni", "Ni", "Ni", "Ni", "Ni", "Ni", "Ni", "Ni", "Ni", "Ni", "Ni", "Ni", "Ni", "Ni"], "positions_angstrom": [[2.871, 0.36, 5.681], [2.871, 6.03, 5.681], [2.871, 11.7, 5.681], [2.871, 17.37, 5.681], [5.37, 3.195, 5.681], [5.37, 8.865, 5.681], [5.37, 14.535, 5.681], [5.37, 20.206, 5.681], [3.223, 2.606, 5.5], [3.223, 8.276, 5.5], [3.223, 13.946, 5.5], [3.223, 19.616, 5.5], [5.018, 5.441, 5.5], [5.018, 11.111, 5.5], [5.018, 16.782, 5.5], [5.018, 22.452, 5.5], [1.713, 4.588, 7.066], [1.713, 10.258, 7.066], [1.713, 15.929, 7.066], [1.713, 21.599, 7.066], [1.03, 1.754, 7.066], [1.03, 7.424, 7.066], [1.03, 13.094, 7.066], [1.03, 18.764, 7.066], [2.73, 2.85, 7.451], [2.73, 8.521, 7.451], [2.73, 14.191, 7.451], [2.73, 19.861, 7.451], [0.014, 0.015, 7.451], [0.014, 5.686, 7.451], [0.014, 11.356, 7.451], [0.014, 17.026, 7.451], [3.796, 1.109, 7.883], [3.796, 6.779, 7.883], [3.796, 12.45, 7.883], [3.796, 18.12, 7.883], [4.446, 3.944, 7.883], [4.446, 9.614, 7.883], [4.446, 15.285, 7.883], [4.446, 20.955, 7.883], [2.822, 5.36, 9.44], [2.822, 11.03, 9.44], [2.822, 16.701, 9.44], [2.822, 22.371, 9.44], [5.422, 2.525, 9.439], [5.422, 8.195, 9.439], [5.422, 13.866, 9.439], [5.422, 19.536, 9.439], [2.181, 3.057, 9.436], [2.181, 8.728, 9.436], [2.181, 14.398, 9.436], [2.181, 20.068, 9.436], [0.565, 0.222, 9.436], [0.565, 5.892, 9.436], [0.565, 11.563, 9.436], [0.565, 17.233, 9.436], [4.416, 3.97, 10.986], [4.416, 9.64, 10.986], [4.416, 15.31, 10.986], [4.416, 20.981, 10.986], [3.829, 1.135, 10.986], [3.829, 6.805, 10.986], [3.829, 12.475, 10.986], [3.829, 18.146, 10.986], [0.001, 22.681, 11.4], [0.001, 5.67, 11.4], [0.001, 11.34, 11.4], [0.001, 17.01, 11.4], [2.747, 2.834, 11.4], [2.747, 8.505, 11.4], [2.747, 14.175, 11.4], [2.747, 19.845, 11.4], [1.084, 1.697, 11.836], [1.084, 7.367, 11.836], [1.084, 13.038, 11.836], [1.084, 18.708, 11.836], [1.665, 4.532, 11.836], [1.665, 10.203, 11.836], [1.665, 15.873, 11.836], [1.665, 21.543, 11.836], [2.686, 0.303, 13.362], [2.687, 5.975, 13.363], [2.682, 11.655, 13.355], [2.673, 17.329, 13.363], [0.068, 3.141, 13.364], [0.068, 8.812, 13.361], [0.068, 14.49, 13.361], [0.069, 20.154, 13.36], [3.302, 2.624, 13.383], [3.309, 8.285, 13.373], [3.312, 13.962, 13.364], [3.307, 19.654, 13.377], [4.949, 5.454, 13.381], [4.936, 11.118, 13.367], [4.926, 16.807, 13.364], [4.945, 22.479, 13.383], [1.686, 4.548, 14.961], [1.683, 10.223, 14.934], [1.661, 15.892, 14.906], [1.68, 21.574, 14.938], [1.062, 1.737, 14.977], [1.085, 7.385, 14.934], [1.08, 13.046, 14.919], [1.065, 18.736, 14.928], [2.752, 2.839, 15.36], [2.75, 8.513, 15.342], [2.742, 14.191, 15.323], [2.74, 19.856, 15.349], [5.505, 0.001, 15.355], [5.514, 5.684, 15.35], [5.5, 11.348, 15.328], [5.487, 17.022, 15.327], [3.832, 1.144, 15.753], [3.845, 6.818, 15.739], [3.835, 12.486, 15.706], [3.812, 18.152, 15.726], [4.412, 3.988, 15.749], [4.42, 9.643, 15.725], [4.411, 15.316, 15.718], [4.412, 20.999, 15.774], [2.857, 5.391, 17.256], [2.808, 11.064, 17.195], [2.788, 16.711, 17.261], [2.84, 22.371, 17.302], [5.45, 2.541, 17.231], [5.429, 8.24, 17.282], [5.416, 13.887, 17.258], [5.416, 19.527, 17.298], [2.174, 3.08, 17.402], [2.156, 8.761, 17.338], [2.149, 14.407, 17.291], [2.159, 20.079, 17.331], [0.616, 0.245, 17.347], [0.63, 5.906, 17.336], [0.573, 11.545, 17.323], [0.553, 17.224, 17.298], [4.439, 4.075, 18.665], [4.295, 9.779, 18.655], [4.335, 15.377, 18.677], [4.365, 21.035, 18.745], [3.955, 1.234, 18.657], [3.917, 6.907, 18.658], [3.832, 12.567, 18.633], [3.851, 18.206, 18.672], [-0.034, 22.638, 19.272], [-0.016, 5.702, 19.276], [-0.118, 11.388, 19.257], [-0.085, 16.986, 19.248], [2.915, 2.856, 19.299], [2.816, 8.502, 19.276], [2.76, 14.173, 19.25], [2.764, 19.803, 19.287], [1.067, 1.752, 19.982], [1.048, 7.465, 19.687], [0.975, 13.147, 19.602], [0.937, 18.804, 19.613], [1.84, 4.679, 19.906], [1.524, 10.218, 19.941], [1.702, 15.994, 19.608], [1.786, 21.681, 19.672], [6.096, 18.49, 21.477], [4.026, 17.344, 21.622], [7.499, 16.127, 21.479], [6.881, 21.555, 21.544], [4.744, 20.547, 21.625], [8.214, 19.458, 21.777], [5.518, 23.842, 21.55], [8.995, 22.689, 21.564], [6.262, 27.039, 21.534], [4.21, 25.941, 21.66], [7.671, 24.796, 21.585], [7.111, 30.246, 21.543], [4.985, 29.178, 21.698], [8.439, 28.078, 21.435], [5.78, 32.448, 21.49], [3.726, 31.314, 21.697], [6.586, 35.743, 21.507], [4.514, 34.598, 21.69], [7.999, 33.476, 21.512], [5.25, 37.875, 21.609], [8.732, 36.71, 21.743], [7.792, 17.796, 23.32], [5.707, 16.793, 23.283], [3.603, 15.709, 23.335], [8.574, 21.116, 23.35], [6.476, 20.017, 23.348], [4.422, 18.921, 23.339], [7.26, 23.224, 23.325], [5.174, 22.177, 23.306], [8.021, 26.487, 23.303], [5.936, 25.42, 23.337], [3.849, 24.307, 23.317], [8.787, 29.698, 23.327], [6.721, 28.636, 23.318], [4.613, 27.564, 23.329], [7.509, 31.888, 23.313], [5.423, 30.827, 23.33], [8.291, 35.095, 23.341], [6.222, 34.05, 23.293], [4.125, 32.966, 23.331], [6.992, 37.308, 23.327], [4.927, 36.217, 23.342], [6.08, 18.387, 25.092], [3.986, 17.307, 25.092], [7.389, 16.227, 25.092], [6.865, 21.627, 25.092], [4.771, 20.547, 25.092], [8.174, 19.467, 25.092], [5.556, 23.787, 25.092], [8.96, 22.707, 25.092], [6.342, 27.027, 25.092], [4.248, 25.947, 25.092], [7.651, 24.867, 25.092], [7.127, 30.268, 25.092], [5.033, 29.188, 25.092], [8.436, 28.107, 25.092], [5.818, 32.428, 25.092], [3.724, 31.348, 25.092], [6.604, 35.668, 25.092], [4.509, 34.588, 25.092], [7.912, 33.508, 25.092], [5.295, 37.828, 25.092], [8.698, 36.748, 25.092], [7.782, 17.847, 26.825], [5.687, 16.767, 26.825], [3.593, 15.687, 26.825], [8.567, 21.087, 26.825], [6.473, 20.007, 26.825], [4.378, 18.927, 26.825], [7.258, 23.247, 26.825], [5.164, 22.167, 26.825], [8.044, 26.487, 26.825], [5.949, 25.407, 26.825], [3.855, 24.327, 26.825], [8.829, 29.728, 26.825], [6.734, 28.647, 26.825], [4.64, 27.567, 26.825], [7.52, 31.888, 26.825], [5.426, 30.808, 26.825], [8.305, 35.128, 26.825], [6.211, 34.048, 26.825], [4.117, 32.968, 26.825], [6.996, 37.288, 26.825], [4.902, 36.208, 26.825]]}, "notes_on_the_results": {"warnings": ["The ceramic's top, from which the height is taken, is at its highest O, and 0.31 Å above the bare face's. Of the atoms in its outer 1 Å, 3 of 16 O have risen by 0.23 to 0.31 Å and 8 of 16 O have sunk by 0.18 to 0.29 Å. The rest have kept their heights within 0.1 Å."]}, "run_times": ["search of a film's placings with PET-MAD (244 atoms): 303 s on 16 vCPUs (AMD EPYC).", "r²SCAN+rVV10 relaxation of a slab (244 atoms): 1,196 s on 60 vCPUs (Intel Xeon).", "r²SCAN+rVV10 relaxation of a slab, 4 runs (84 to 160 atoms): 222 to 1,304 s each on 16 vCPUs (AMD EPYC, Intel Xeon).", "r²SCAN+rVV10 levels of a slab (244 atoms): 539 s on 60 vCPUs (AMD EPYC)."]}